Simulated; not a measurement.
{"formula": "BaCu3", "space_group": "Pmmn", "property": "relaxed structure and formation energy", "method": {"name": "r²SCAN", "program": "dft", "known_error": "On alloys and other crystals with few anions or none in our tests, it missed measured formation enthalpies by 0.05 eV per atom and volumes by 1.5% on average. Its competing phases and elements may have used any of our builds. Put on one zero, their energies agreed within 0.13 meV per atom in nine of ten, but about one magnetic run in fifty ended in another state."}, "notes": ["A learned potential took the relaxation's first steps, and DFT finished it. No distortion of lower symmetry was looked for, except any that an order of spins or orbitals brings, so the crystal may be unstable against one.", "The hull is built from a list of measured and predicted phases of these elements, in the same method. Most of those were relaxed by a learned potential and then loosely by DFT, which in a few left the potential's cell as it was.", "In our tests the cohesive energies of 22 transition metals missed by 0.4 eV per atom on average, and a compound carries its elements' errors in proportion.", "The states at the Fermi level are averaged over about 0.1 eV.", "A label such as Cu1 counts that element's sites, in the structure's order.", "The formation energy is relative to bcc Ba and fcc Cu."], "values": {"formation_energy_eV_per_atom": -0.015, "energy_above_hull_meV_per_atom": 13, "cohesive_energy_eV_per_atom": 3.44, "band_gap_eV": 0.0, "states_at_fermi_level_per_eV_per_atom": 0.4, "unenhanced_sommerfeld_coefficient_mJ_per_K2_per_mol_of_atoms": 0.95, "density_g_per_cm3": 6.4, "volume_Å3_per_atom": 21.29, "magnetic_order": "none", "dimensions_of_bonding": 3, "is_polar": false, "nearest_neighbours_Å": {"Cu–Cu": 2.46, "Ba–Cu": 3.07}, "neighbours": {"Ba": "14 Cu at 3.07 to 3.79 Å", "Cu1": "6 Cu at 2.46 Å and 6 Ba (2 at 3.59, 2 at 3.66 and 2 at 3.79 Å)", "Cu2": "6 Cu (3 at 2.46 and 3 at 2.53 Å) and 4 Ba (1 at 3.07, 1 at 3.35 and 2 at 3.48 Å)"}, "lowest_mixture_of_other_formulas": [{"formula": "BaCu13", "space_group": "Fm-3c", "share_of_atoms": 0.583, "formation_energy_eV_per_atom": -0.011, "structure_is_from": "the Materials Project"}, {"formula": "BaCu", "space_group": "P6_3/mmc", "share_of_atoms": 0.417, "formation_energy_eV_per_atom": -0.039, "structure_is_from": "the Materials Project"}], "energy_above_that_mixture_meV_per_atom": 8}, "structure": {"origin_choice": 2, "cell": {"a": 4.211, "b": 6.861, "c": 5.894}, "sites": [["Ba", "2a", 0.25, 0.25, 0.1165], ["Cu", "2b", 0.25, 0.75, 0.3909], ["Cu", "4e", 0.25, 0.0655, 0.5908]], "relaxed_in": "r²SCAN", "before_relaxation": {"source": "a calculated one from the Alexandria database", "space_group": "Pmmn", "origin_choice": 2, "cell": {"a": 4.282, "b": 6.85, "c": 5.973}, "sites": [["Ba", "2a", 0.25, 0.25, 0.121], ["Cu", "2b", 0.25, 0.75, 0.3822], ["Cu", "4e", 0.25, 0.0622, 0.5974]]}}, "notes_on_the_results": {"notes": ["The crystal lies 13 meV per atom above another structure of this formula, one from Alexandria in space group R-3m. That structure has a formation energy of −0.028 eV per atom and 21.3 Å³ per atom, and is listed with 4 atoms in its primitive cell. On its own mesh of k-points, that structure's gap is zero in r²SCAN.", "No lower state came from starting with parallel spins."]}, "run_times": {"relaxation_and_ground_state": ["The learned potential PET-MAD, first guess at the structure, which DFT may not use (8 atoms): 10 s on 4 vCPUs (AMD EPYC).", "r²SCAN single point, 5 runs (8 atoms): from 16 s (60 k-points, spin-polarised) to 35 s (480 k-points) on 4 vCPUs (Intel Xeon), summing to 2.1 min.", "r²SCAN relaxation (8 atoms, 224 k-points, 6 steps): 9 s on 16 vCPUs (AMD EPYC).", "r²SCAN single point with band energies (8 atoms, 280 k-points, bands at 246 k-points): 21 s on 16 vCPUs (Intel Xeon).", "Together these used 17 vCPU-minutes."]}}